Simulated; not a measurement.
{"material": "amorphous SiO₂/largely crystalline HfO₂ with an oxide layer of 75% Tl and 25% Al", "family": "dipole layers between amorphous silica and largely crystalline hafnia", "design": {"dopant": "Al", "codopant": "Tl", "share": 75}, "added_cations_1e14_per_cm2": {"Al": 1.81, "Tl": 5.44}, "method": "Learned potentials made this structure. NEP89 quenched the two films, and PET-MAD relaxed them, and then, with every mass set to 25 u, melted the middle of the stack at 5000 K, held it at 3200 K for 4.5 ps, cooled it to 1400 K in 9 ps and then to 100 K, and relaxed it. r²SCAN at 500 eV (PAW, Γ point, dipole correction) then relaxed it for up to 12 steps, towards 0.12 eV/Å. Atoms tagged 0 stayed where the potentials put them, and those tagged 2 moved as one body. The undoped stacks' and crystalline oxides' values were calculated beforehand in the DFT code, with the same PAW files. A threshold shift is the vacuum step of a blank, which is the same stack with a layer of HfO₂, less this stack's.", "check_against_measurements": "This method missed its check: for six elements, differences between mean shifts were 0.32 V off, where 0.25 was allowed and predicting no change gives 0.44. That supports a large change's direction, and not its size. The other quantities are unchecked. Measured with Al alone, in other stacks: +40 mV for each 10¹⁴/cm² (Suarez-Segovia et al., IEEE Electron Device Letters), and +0.12 V for 0.56 nm of its oxide (Zheng et al., IEEE Transactions on Electron Devices, 2022). No measured shift was compared for Tl.", "limits": "There is no silicon channel, gate metal or fixed charge, and the layer was put at the interface by hand. The potentials have no explicit long-range electrostatics. PET-MAD's energies favour large dipoles more than r²SCAN's do, so it probably exaggerates differences between layers. The slab's free faces can set its gap. The melt's height is fixed by an assumed volume for each oxide, which the added thickness mostly repeats.", "note": "This is one small glass. Its step scatters from glass to glass by 0.6 to 1.2 V, depending on the layer, so only the mean of many is a prediction. A state's shares are as the DFT code divides it among the atoms, and another division would give other shares.", "zero_of_the_shifts": "The blank only adds HfO₂ to HfO₂, which should shift nothing, yet its vacuum step lies 0.26 ± 0.05 V from that of the stack with no layer, for an unknown cause. So the zero of these shifts is unsure by about that much, and those from the blank were mostly more negative than the measured ones.", "threshold_shift_of_all_cells_V": {"mean": -1.077, "standard_error": 0.091, "cells": 123, "mean_from_the_stack_with_no_layer": -0.815}, "r2SCAN": {"vacuum_step_hafnia_less_silica_eV": -0.116, "slab_gap_eV": 3.197, "highest_filled_state_shares": {"O": 0.63, "Si": 0.01, "Hf": 0.03, "Tl": 0.32, "Al": 0.0}, "lowest_empty_state_shares": {"O": 0.36, "Si": 0.01, "Hf": 0.03, "Tl": 0.59, "Al": 0.0}, "threshold_shift_V": -1.524, "largest_force_left_eV_per_angstrom": 0.045, "dopants": {"Al": {"effective_coordination_number": 3.91, "oxygen_bond_angstrom": 1.767, "share_of_its_oxygens_on_Si": 0.43, "share_of_its_oxygens_on_Hf": 0.57}, "Tl": {"effective_coordination_number": 3.12, "oxygen_bond_angstrom": 2.624, "share_of_its_oxygens_on_Si": 0.4, "share_of_its_oxygens_on_Hf": 0.6}}, "Si_O_Si_bridges": 45, "oxygens_on_one_Si": 6, "O_O_bonds": 0}, "HSE06_on_that_structure": {"vacuum_step_hafnia_less_silica_eV": -0.168, "slab_gap_eV": 3.886}, "structure_from_the_learned_potentials": {"cell_angstrom": [10.5, 10.5, 29.0], "elements": "O O Si O Si O Si O O O O Si O Si O O Si O O O O O O Si O O O O Si O O O Si Si Si O O Si O O Si O Si O O Si Si O O Si O Si Si O Si Si O O O O O O O O O O O Si O O Si Si O O Hf Hf O O O Hf Hf O O O O Hf Hf O Hf O Hf Hf O O O O O O O Hf Hf O O O O O O O O O Hf Hf O O O Hf Hf O O Hf O Hf O O O O Hf O Hf Hf O Hf Hf O O O O O Hf O Hf O O O Tl O O Tl O Tl Tl Al O Al O Tl O Tl", "tags": "00001100111011010101000000110000100001011011001110101111010001100100101011122122111212212221211121221111211112211212122221222111222112221212122111111111111111", "positions_angstrom": [[2.664, 7.051, 7.481], [5.564, 3.476, 7.953], [6.219, 0.589, 6.983], [2.446, 10.055, 8.893], [10.317, 2.54, 13.446], [7.265, 10.0, 10.397], [6.163, 3.412, 6.452], [1.375, 8.033, 5.448], [5.891, 0.358, 12.503], [6.753, 6.616, 10.029], [10.24, 8.257, 12.204], [8.824, 4.387, 7.27], [2.922, 4.596, 12.374], [5.141, 1.601, 11.688], [7.292, 1.156, 8.095], [0.726, 5.875, 11.375], [5.41, 6.345, 5.959], [4.122, 7.033, 9.872], [6.736, 7.254, 5.649], [0.186, 10.432, 10.04], [0.376, 8.959, 7.7], [8.032, 5.595, 7.95], [9.531, 3.603, 8.51], [0.558, 3.048, 8.532], [3.46, 4.846, 8.531], [6.916, 9.828, 6.248], [0.541, 3.97, 13.138], [6.227, 1.868, 10.449], [0.179, 8.973, 6.102], [4.008, 6.889, 5.265], [3.392, 2.081, 8.553], [5.607, 4.732, 5.635], [1.448, 5.234, 12.702], [7.649, 8.38, 6.44], [3.836, 6.4, 8.408], [9.908, 4.815, 6.13], [5.872, 1.86, 5.986], [5.418, 6.936, 10.866], [5.21, 6.528, 7.557], [1.168, 8.057, 10.014], [10.369, 1.388, 10.654], [7.77, 8.082, 8.05], [4.398, 4.278, 11.858], [9.298, 6.961, 9.969], [9.162, 8.438, 5.802], [3.307, 0.58, 7.93], [7.997, 6.822, 9.022], [0.108, 1.429, 12.238], [0.507, 1.896, 14.748], [0.934, 4.253, 6.024], [1.6, 6.39, 13.784], [4.21, 3.451, 8.816], [7.401, 1.003, 9.742], [3.687, 1.158, 11.324], [1.007, 9.384, 9.117], [6.663, 9.554, 11.872], [0.987, 2.714, 5.402], [4.478, 3.695, 10.374], [1.383, 4.032, 7.554], [1.86, 5.415, 5.391], [4.829, 0.07, 7.679], [0.794, 2.632, 10.072], [8.804, 1.653, 10.264], [2.594, 0.757, 6.475], [7.766, 3.491, 6.471], [5.168, 3.027, 12.625], [0.278, 0.039, 5.595], [2.464, 6.873, 5.861], [5.555, 8.359, 11.623], [0.528, 1.597, 7.784], [0.068, 7.302, 10.958], [1.073, 1.298, 6.254], [1.457, 6.798, 16.48], [9.846, 6.763, 20.01], [5.948, 6.712, 18.108], [2.457, 8.454, 23.315], [0.986, 8.457, 21.921], [7.841, 0.043, 19.387], [8.957, 8.465, 21.714], [2.459, 1.452, 23.314], [8.922, 8.682, 19.68], [9.582, 7.508, 14.804], [4.862, 6.698, 20.036], [1.311, 10.205, 23.735], [7.18, 5.237, 18.801], [2.458, 4.95, 23.312], [10.375, 3.203, 22.199], [2.426, 0.935, 16.763], [7.712, 4.956, 23.299], [3.756, 6.703, 23.684], [5.121, 6.705, 22.209], [3.092, 1.299, 18.559], [3.755, 10.203, 23.69], [2.58, 3.199, 18.948], [9.308, 9.966, 15.012], [4.655, 5.07, 17.919], [8.958, 1.455, 21.717], [4.973, 9.915, 20.107], [0.99, 4.953, 21.916], [5.119, 10.204, 22.211], [3.546, 4.829, 19.608], [7.007, 9.857, 16.659], [2.435, 10.013, 19.176], [6.265, 3.475, 16.383], [3.703, 8.458, 21.729], [5.11, 1.387, 18.148], [7.157, 8.155, 18.924], [4.706, 8.449, 17.934], [2.311, 6.661, 19.316], [6.233, 8.456, 21.915], [5.122, 3.204, 22.208], [8.979, 4.692, 19.56], [5.034, 3.504, 20.062], [6.235, 1.453, 21.922], [10.223, 3.164, 20.101], [10.376, 6.705, 22.197], [0.63, 6.705, 18.19], [9.008, 6.708, 23.667], [6.565, 10.202, 23.733], [7.71, 8.456, 23.3], [8.961, 4.956, 21.714], [3.549, 8.46, 19.65], [1.311, 3.205, 23.735], [9.006, 10.207, 23.677], [3.707, 1.451, 21.728], [10.115, 0.984, 17.604], [6.143, 10.069, 18.46], [7.021, 7.007, 16.414], [7.713, 1.453, 23.305], [10.373, 10.207, 22.202], [3.755, 3.2, 23.684], [6.143, 3.384, 18.312], [9.403, 1.404, 19.389], [6.235, 4.956, 21.914], [6.566, 3.208, 23.73], [1.314, 6.702, 23.73], [10.11, 5.061, 17.998], [9.006, 3.206, 23.67], [8.365, 8.477, 16.303], [3.707, 4.95, 21.728], [0.581, 0.383, 15.964], [0.989, 1.456, 21.92], [6.567, 6.706, 23.728], [10.245, 10.151, 20.11], [3.867, 9.293, 15.53], [7.982, 2.852, 18.93], [5.231, 5.693, 11.917], [2.779, 9.677, 12.118], [8.744, 2.813, 13.537], [3.951, 3.876, 15.597], [8.03, 4.1, 11.607], [9.323, 8.826, 13.578], [9.754, 8.279, 17.789], [0.913, 7.455, 14.979], [7.729, 9.044, 12.927], [8.449, 4.686, 15.64], [1.385, 9.178, 15.113], [7.041, 1.382, 14.902]]}, "structure_after_r2SCAN": {"cell_angstrom": [10.5, 10.5, 29.0], "elements": "O O Si O Si O Si O O O O Si O Si O O Si O O O O O O Si O O O O Si O O O Si Si Si O O Si O O Si O Si O O Si Si O O Si O Si Si O Si Si O O O O O O O O O O O Si O O Si Si O O Hf Hf O O O Hf Hf O O O O Hf Hf O Hf O Hf Hf O O O O O O O Hf Hf O O O O O O O O O Hf Hf O O O Hf Hf O O Hf O Hf O O O O Hf O Hf Hf O Hf Hf O O O O O Hf O Hf O O O Tl O O Tl O Tl Tl Al O Al O Tl O Tl", "tags": "00001100111011010101000000110000100001011011001110101111010001100100101011122122111212212221211121221111211112211212122221222111222112221212122111111111111111", "positions_angstrom": [[2.664, 7.051, 7.481], [5.564, 3.476, 7.953], [6.219, 0.589, 6.983], [2.446, 10.055, 8.893], [10.362, 2.301, 13.453], [7.26, 9.966, 10.357], [6.163, 3.412, 6.452], [1.375, 8.033, 5.448], [5.961, 0.324, 12.498], [6.749, 6.616, 10.034], [10.277, 8.1, 12.199], [8.824, 4.387, 7.27], [2.905, 4.443, 12.284], [5.202, 1.572, 11.7], [7.292, 1.156, 8.095], [0.697, 5.711, 11.325], [5.41, 6.345, 5.959], [4.115, 7.03, 9.867], [6.736, 7.254, 5.649], [0.181, 10.359, 10.01], [0.376, 8.959, 7.7], [8.032, 5.595, 7.95], [9.531, 3.603, 8.51], [0.558, 3.048, 8.532], [3.46, 4.846, 8.531], [6.916, 9.828, 6.248], [0.564, 3.752, 13.131], [6.274, 1.853, 10.462], [0.179, 8.973, 6.102], [4.008, 6.889, 5.265], [3.392, 2.081, 8.553], [5.607, 4.732, 5.635], [1.428, 5.035, 12.647], [7.649, 8.38, 6.44], [3.836, 6.4, 8.408], [9.908, 4.815, 6.13], [5.872, 1.86, 5.986], [5.403, 6.92, 10.868], [5.21, 6.528, 7.557], [1.192, 7.972, 9.996], [10.402, 1.318, 10.627], [7.77, 8.082, 8.05], [4.419, 4.233, 11.844], [9.313, 6.911, 9.939], [9.162, 8.438, 5.802], [3.307, 0.58, 7.93], [7.991, 6.814, 9.023], [0.205, 1.266, 12.198], [0.491, 1.572, 14.748], [0.934, 4.253, 6.024], [1.598, 6.185, 13.724], [4.21, 3.451, 8.816], [7.424, 0.978, 9.737], [3.746, 1.128, 11.341], [1.034, 9.32, 9.12], [6.676, 9.504, 11.834], [0.987, 2.714, 5.402], [4.542, 3.682, 10.353], [1.383, 4.032, 7.554], [1.86, 5.415, 5.391], [4.829, 0.07, 7.679], [0.801, 2.59, 10.061], [8.838, 1.604, 10.258], [2.594, 0.757, 6.475], [7.766, 3.491, 6.471], [5.215, 3.004, 12.618], [0.278, 0.039, 5.595], [2.464, 6.873, 5.861], [5.523, 8.352, 11.608], [0.528, 1.597, 7.784], [0.096, 7.18, 10.932], [1.073, 1.298, 6.254], [1.213, 6.26, 16.433], [9.725, 6.072, 19.983], [5.836, 6.047, 18.101], [2.323, 7.752, 23.293], [0.853, 7.755, 21.9], [7.718, -0.638, 19.352], [8.824, 7.763, 21.693], [2.325, 0.75, 23.293], [8.771, 8.001, 19.672], [9.48, 7.127, 14.678], [4.736, 6.01, 20.008], [1.178, 9.503, 23.714], [7.081, 4.573, 18.773], [2.324, 4.248, 23.291], [10.241, 2.501, 22.178], [2.374, 0.418, 16.821], [7.578, 4.254, 23.277], [3.622, 6.001, 23.663], [4.987, 6.003, 22.188], [3.032, 0.652, 18.656], [3.621, 9.501, 23.668], [2.446, 2.53, 18.995], [9.265, 9.579, 15.055], [4.541, 4.394, 17.9], [8.824, 0.753, 21.695], [4.823, 9.258, 20.076], [0.856, 4.251, 21.894], [4.985, 9.502, 22.19], [3.425, 4.162, 19.595], [6.898, 9.235, 16.634], [2.315, 9.333, 19.137], [6.174, 2.857, 16.375], [3.57, 7.756, 21.707], [5.024, 0.729, 18.138], [6.977, 7.492, 18.98], [4.58, 7.771, 17.901], [2.185, 5.982, 19.266], [6.099, 7.754, 21.894], [4.988, 2.502, 22.187], [8.872, 4.009, 19.543], [4.911, 2.811, 20.034], [6.102, 0.751, 21.901], [10.098, 2.477, 20.089], [10.243, 6.003, 22.176], [0.482, 6.044, 18.171], [8.874, 6.006, 23.646], [6.431, 9.5, 23.712], [7.576, 7.754, 23.279], [8.827, 4.254, 21.692], [3.412, 7.779, 19.621], [1.177, 2.503, 23.714], [8.873, 9.505, 23.656], [3.574, 0.749, 21.707], [10.021, 0.406, 17.608], [6.018, 9.387, 18.449], [6.966, 6.405, 16.426], [7.579, 0.751, 23.283], [10.239, 9.505, 22.18], [3.622, 2.498, 23.663], [6.034, 2.718, 18.306], [9.268, 0.728, 19.402], [6.102, 4.254, 21.893], [6.432, 2.506, 23.708], [1.18, 6.0, 23.709], [10.014, 4.376, 17.976], [8.872, 2.504, 23.648], [8.273, 7.897, 16.256], [3.573, 4.248, 21.707], [0.519, 0.003, 15.96], [0.855, 0.754, 21.898], [6.433, 6.004, 23.707], [10.104, 9.458, 20.086], [3.774, 8.936, 15.588], [7.863, 2.182, 18.922], [5.191, 5.683, 11.918], [2.704, 9.736, 12.193], [8.78, 2.531, 13.49], [3.86, 3.207, 15.593], [8.081, 4.023, 11.746], [9.288, 8.555, 13.564], [9.57, 7.607, 17.777], [0.809, 7.078, 14.977], [7.754, 8.915, 12.832], [8.336, 4.16, 15.711], [1.301, 8.773, 15.172], [7.163, 0.882, 14.961]]}, "run_times": ["melt and quench of 2 cells with the learned potential PET-MAD, 64 runs (158 atoms): 2,006 to 5,754 s each on 4 vCPUs (AMD EPYC, Intel Xeon).", "r²SCAN relaxation, 123 runs (158 atoms): 98 to 1,261 s each on 16 vCPUs (AMD EPYC, Intel Xeon).", "HSE06 single point, 4 runs (158 atoms): 378 to 661 s each on 16 vCPUs (AMD EPYC, Intel Xeon)."]}